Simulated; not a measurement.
{"formula": "CaMg14TiO16", "space_group": "Pmmm", "property": "refractive index and optical absorption", "method": {"name": "r²SCAN+U by independent particles, moved to HSE06's gap, without excitons, local fields, phonons or spin–orbit coupling", "program": "dft", "known_error": "We have no test on magnets, and in our tests on 54 other crystals with direct gaps over 1.2 eV, it missed the refractive index measured below the gap by 3% on average."}, "notes": ["In a magnet one shift for all transitions is crude, and those within an ion's own shell, which colour many such crystals, are missing.", "HSE06 can hold up moments and open a false gap in a compound that is really a metal, as many with one d electron or a mixed valence are.", "The onsets share the error of HSE06's gap. In our tests on seven magnetic oxides of Ti or V, HSE06's gap was 0.9 to 2.2 eV wider than the measured one.", "The remaining notes are on the crystal's structure and ground state.", "In our tests on oxides, the gap in r²SCAN with a U missed measured ones by 0.5 eV on average, and was about as often too wide as too narrow.", "r²SCAN+U can choose the wrong magnetic order, or give one to a crystal that really has none."], "caution": "Some of these results are doubtful; see the notes after them.", "values": {"refractive_index_at_long_wavelengths": 1.77, "electronic_permittivity": 3.14, "refractive_index_at_589_nm": 1.8, "refractive_index_at_589_nm_by_polarisation": {"along a": 1.8, "along b": 1.78, "along c": 1.81}, "birefringence_at_long_wavelengths": 0.018, "birefringence_at_589_nm": 0.023, "abbe_number": null, "onset_of_direct_absorption_at_1_per_μm_eV": 3.82, "onset_above_band_gap_eV": 2.41, "onset_of_direct_absorption_at_10_per_μm_eV": 4.2, "direct_absorption_at_589_nm_per_μm": 0.024, "efficiency_of_an_ideal_solar_cell_0.5_μm_thick_by_direct_absorption_percent": 0.7}, "structure": {"cell": {"a": 4.278, "b": 8.544, "c": 8.547}, "sites": [["Ca", "1a", 0, 0, 0], ["Mg", "1e", 0, 0.5, 0], ["Mg", "1g", 0, 0.5, 0.5], ["Mg", "2o", 0.5, 0.2568, 0], ["Mg", "2p", 0.5, 0.253, 0.5], ["Mg", "2s", 0.5, 0, 0.2515], ["Mg", "2t", 0.5, 0.5, 0.2508], ["Mg", "4u", 0, 0.255, 0.2532], ["Ti", "1c", 0, 0, 0.5], ["O", "1b", 0.5, 0, 0], ["O", "1d", 0.5, 0, 0.5], ["O", "1f", 0.5, 0.5, 0], ["O", "1h", 0.5, 0.5, 0.5], ["O", "2m", 0, 0.2642, 0], ["O", "2n", 0, 0.2622, 0.5], ["O", "2q", 0, 0, 0.2573], ["O", "2r", 0, 0.5, 0.2508], ["O", "4v", 0.5, 0.2494, 0.2501]], "relaxed_in": "r²SCAN+U (U = 1.4 eV on Ti)", "starting_structure": "a calculated one from the Alexandria database"}, "ground_state": {"method": "r²SCAN+U", "program": "dft", "energy_above_hull_meV_per_atom": 70, "magnetic_order": "antiferromagnetic"}, "notes_on_the_results": {"notes": ["Every transition is moved up by 0.31 eV, which makes the least direct gap 1.42 eV, as in HSE06. That is also its band gap, to within 0.02 eV. The calculated cell, of 64 atoms, is nearly 32 copies of a smaller one, whose bands it folds together, so the least direct gap here may be an indirect gap of that smaller cell.", "The transition across r²SCAN+U's least direct gap is forbidden or nearly so: its Kane energy 2|p|²/m is under 0.01 eV. No transition at that point up to 3.0 eV higher has a mean Kane energy of 1 eV.", "Direct absorption that is under 1 per μm, but can still matter in a thick piece, begins at the least direct gap of 1.42 eV.", "Some polarisation reaches 1 per μm at 3.80 eV, and each has done so by 5.06 eV. But they don't all reach it at once until 5.62 eV. By axis, it is first reached at 4.01 eV along a, 5.06 eV along b and 3.80 eV along c.", "Up to 8 eV, the mean ε₂, smoothed by 0.1 eV, has a peak of 0.57 at 4.3 eV.", "Light of 589 nm lies above the direct gap, so the index there is the real part of a complex one, which we haven't tested and which can change fast with the wavelength. The mean index rises by 0.0185 from 656 to 486 nm, for an Abbe number of 43.2, which doesn't count, since the crystal absorbs at or near those wavelengths.", "Sunlight (AM1.5G) offers 32.8 mA/cm² above the band gap of 1.40 eV, of which a film 500 nm thick on a mirror, with no reflection at its front, absorbs 0.7. With only the radiative loss of a perfect absorber with that gap, a film's efficiency would be 0.7%.", "The remaining notes are on the crystal's structure and ground state.", "The lowest calculated mixture of competing phases rests on the fitted energy of Ti, with which that metal's compounds are usually off by 0.1 eV for each of its atoms, and seldom by over 0.3. Alloys and other metal-rich compounds of Ti are left out in r²SCAN+U, and one of them might lower the mixture."]}, "run_times": {"this_property": ["HSE06 single point with band energies, 2 runs (64 atoms, 6 k-points, bands at 4 k-points, spin-polarised): 44 to 45 s each on 32 vCPUs (AMD EPYC).", "PBEsol+U single point, 2 runs (64 atoms, 6 k-points, spin-polarised): 22 to 24 s each on 4 vCPUs (AMD EPYC).", "PBEsol+U search for the lowest filling of the orbitals (64 atoms, 6 k-points, spin-polarised, light settings): 69 s on 16 vCPUs (AMD EPYC).", "r²SCAN+U single point with independent-particle optics (64 atoms, 72 k-points, 36-point k-mesh for the optics, 431 bands, k·p interpolation between the k-points, spin-polarised): 2.7 min on 16 vCPUs (AMD EPYC).", "r²SCAN+U single point with independent-particle optics (64 atoms, 72 k-points, 1 k-point for the optics, 97 empty bands, spin-polarised): 63 s on 16 vCPUs (AMD EPYC).", "Together these used 2.2 vCPU-hours."]}}